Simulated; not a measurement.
{"formula": "Cd2ZnSe3", "space_group": "Imm2", "property": "point defect", "of": {"defect": "Li on Zn's site"}, "method": {"name": "HSE06 supercell at one k-point, with the atoms held where r²SCAN+rVV10 left them after a search in PBEsol, and corrected for its size", "program": "VASP 6.6.1, with our DFT code for the band gap and the permittivities, and pydefect 0.10.1 for the correction", "known_error": "Only two deep acceptors' levels were checked, which were 0.06 and 0.13 eV deeper than measured; it binds localised holes less deeply than our study in r²SCAN, by up to 2 eV in the widest gaps."}, "notes": ["Charges from +3 to −1 were calculated, in a supercell of 48 atoms whose images lie 10.3 Å apart. There, at one mean-value k-point, away from Γ, VASP relaxed 14 defect structures with PBEsol, and then, with r²SCAN+rVV10, the best at each charge that the defect held. A relaxation stops, often at its first step in the second functional, once it is predicted to gain under 4 meV more in the first or 8 meV in the second, and that gain is counted. One that runs out of steps may have up to 50 meV left. The size correction (after Kumagai and Oba) uses a static permittivity of 9.7 to 9.9 by axis.", "This Li has no valence electron left to give once the defect's charge is −1, so at +1 the further holes are on the host's atoms. Only the nearest neighbours are listed, so longer bonds may be left out.", "The remaining notes are on the crystal's structure and ground state.", "The gap in r²SCAN+rVV10 is typically 20 to 30% too narrow, by our tests."], "caution": "Some of these results are doubtful; see the notes after them.", "structure": {"cell": {"a": 4.179, "b": 12.61, "c": 5.976}, "sites": [["Cd", "4d", 0, 0.3367, 0], ["Zn", "2a", 0, 0, 0.0014], ["Se", "2b", 0, 0.5, 0.7237], ["Se", "4d", 0, 0.1586, 0.7676]], "relaxed_in": "r²SCAN+rVV10", "starting_structure": "a calculated one from the Alexandria database"}, "values": {"host_band_gap_eV": 1.71, "stable_charges": [1, 0, -1], "further_charges_may_be_stable": true, "transition_levels": [{"charges": "+1/0", "above_valence_band_eV": 0.01, "below_conduction_band_eV": 1.7}, {"charges": "0/-1", "above_valence_band_eV": 0.06, "below_conduction_band_eV": 1.65, "kind": "shallow acceptor"}]}, "ground_state": {"method": "r²SCAN+rVV10", "program": "our DFT code", "energy_above_hull_meV_per_atom": 8, "magnetic_order": "none"}, "notes_on_the_results": {"notes": ["VASP then ran HSE06 on four of the defect's structures and on the perfect cell, with the atoms held. Those are the states that were stable in r²SCAN or might become so, and the hybrid hasn't tested any other charge. The valence-band top is the perfect cell's highest level, moved by r²SCAN's step from its k-point to the true top, and the gap of 1.7 eV is HSE06's by our DFT code.", "As the Fermi level rises through the gap, the defect's charge goes from +1 to 0, then −1. (+1/0) lies 0.01 eV above the valence-band top and 1.70 eV below the conduction-band bottom. (0/−1) is shallow: no deeper state of its hole was found, and a hydrogen-like model with a calculated band mass of 0.39 free-electron masses binds it by roughly 0.055 eV.", "Counting from the valence-band top, the study from r²SCAN+rVV10's energies, in the same gap, has (0/−1) at 0.11 eV. That study's energy at a charge of 0 isn't plain r²SCAN's, whose self-interaction tends to spread a carrier. The trapped hole's energy is taken from its orbital, as calculated in the same structure without that carrier.", "At a charge of −1, it has 4 Se at 2.47 to 2.51 Å, where Zn had 4 Se at 2.44 to 2.48 Å. At a charge of +1, it has 4 Se at 2.40 to 2.53 Å, where Zn had 4 Se at 2.44 to 2.48 Å, and lies 0.5 Å off the site, and 2 Se atoms have moved 0.8 Å off their sites, and two Se have formed a bond of 2.42 Å.", "These further numbers aren't settled. Another state at a charge of 0 isn't counted, since a carrier has a wide orbital, which in so small a cell gains too much by exchange with itself. If it is counted, then by HSE06's own states, at +1, 0 and −1, (0/−1) lies 0.07 eV inside the valence band. The energy of so spread a hole depends on the cell. At its one k-point, the perfect crystal's highest filled level lies 0.41 eV below the valence-band top, and the hole gains up to 0.10 eV by exchange with itself.", "No starting structure put a second hole into the first one's distortion, so a state with two may lie lower than any here, which would deepen its level or add one.", "A shallow level's depth isn't the hybrid's own, since the model takes its mass and permittivity from the study in r²SCAN. The level (+1/0) lies so near the valence-band top that the charge +1 may not be stable."]}, "run_times": {"this_property": ["Our DFT code, r²SCAN single point, 2 runs (6 atoms): 7 s (64 k-points) and 7 s (243 k-points) on 4 vCPUs.", "Our DFT code, r²SCAN single point with band energies (6 atoms, 64 k-points, bands at 78 k-points): 6 s on 16 vCPUs (AMD EPYC).", "Our DFT code, r²SCAN single point with band energies, 2 runs (6 atoms, bands at 4 k-points): 8 s (64 k-points) and 11 s (135 k-points) on 4 vCPUs.", "Our DFT code, HSE06 single point (6 atoms, 135 k-points): 52 s on 16 vCPUs (AMD EPYC).", "Our DFT code, r²SCAN DFPT Γ-point phonons, permittivity and Born charges with their ground state (6 atoms, 144 k-points, 576-point k-mesh for the density and further k-points of its own for the field's response): 87 s on 16 vCPUs (AMD EPYC).", "pydefect, finite-size charge corrections, 23 runs: 2 to 4 s each on 4 vCPUs, summing to 59 s.", "Its runs, timed or not, include those on the perfect crystal, and the semilocal search for the defect's structures."]}}